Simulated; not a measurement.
{"material": "amorphous Sn₇₆Si₂₄ oxide", "nominal_atomic_percent": {"O": 66.67, "Si": 8.0, "Sn": 25.33}, "how_its_cells_were_made": "The learned potential PET-MAD-S 1.6 cooled 6 melts of about 100 atoms (starting temperature 3500 to 4000 K) at 76 to 89 K/ps, with its pressure corrected to DFT's, to 45% of their starting temperature, and then to 300 K in a few ps. VASP, in r²SCAN+rVV10 without spin, then relaxed each glass's atoms and volume at 0 K. Springs kept the hot anions from pairing. So fast a quench leaves more disorder than a real glass has, and the composition may really crystallise or unmix.", "cell": "Number 6 of 6. One cell's values scatter about the glass's.", "atoms_in_the_cell": {"O": 66, "Si": 8, "Sn": 25}, "structure": {"method": "A learned potential's quench, last relaxed in r²SCAN+rVV10 by our DFT code.", "cubic_cell_side_angstrom": 10.886, "positions_angstrom": {"O": [[4.41, 0.3, 3.88], [1.87, 4.36, 8.9], [7.64, 8.51, 5.03], [2.97, 6.7, 7.72], [6.45, 10.6, 2.5], [7.77, 4.9, 8.44], [9.96, 8.52, 10.49], [7.84, 7.02, 9.97], [10.43, 2.76, 3.94], [8.78, 9.19, 2.27], [6.05, 0.49, 9.76], [6.71, 2.33, 7.89], [2.35, 6.96, 4.9], [7.45, 3.78, 5.87], [10.74, 0.85, 10.65], [3.91, 2.09, 1.91], [1.64, 10.13, 10.65], [2.38, 10.87, 2.72], [5.16, 5.69, 9.5], [5.54, 6.8, 5.95], [4.21, 10.38, 1.09], [2.2, 9.34, 5.82], [0.4, 7.48, 6.77], [8.46, 0.21, 0.6], [6.33, 1.94, 4.54], [0.79, 10.83, 8.25], [4.07, 1.72, 6.77], [1.13, 2.34, 6.74], [6.17, 5.97, 0.86], [6.82, 9.24, 0.28], [4.43, 4.26, 7.41], [7.07, 2.86, 10.48], [9.99, 6.08, 9.07], [1.02, 7.94, 1.43], [6.47, 6.82, 3.42], [8.43, 0.46, 4.09], [4.71, 2.77, 9.69], [3.32, 5.44, 2.76], [8.5, 4.4, 3.56], [0.41, 5.22, 3.74], [0.27, 8.33, 4.22], [4.69, 4.26, 4.89], [8.14, 10.03, 8.8], [9.35, 2.08, 8.77], [9.16, 5.82, 1.46], [10.72, 10.85, 2.46], [9.28, 2.0, 6.17], [1.05, 2.77, 1.73], [8.95, 2.68, 1.77], [5.25, 8.93, 4.53], [10.35, 4.58, 6.79], [3.9, 7.67, 10.78], [5.77, 3.89, 2.12], [9.69, 9.93, 6.21], [2.05, 1.88, 9.63], [0.47, 0.34, 4.85], [3.15, 8.22, 2.75], [5.81, 8.8, 8.93], [6.62, 10.58, 6.44], [3.29, 4.57, 0.18], [2.25, 2.82, 4.16], [10.42, 3.77, 10.71], [2.07, 4.75, 6.36], [0.87, 5.39, 1.18], [8.29, 7.31, 7.35], [1.34, 6.77, 9.71]], "Si": [[8.41, 6.36, 8.64], [7.58, 10.06, 1.53], [6.13, 2.04, 9.37], [6.75, 9.95, 9.59], [6.27, 7.64, 4.77], [1.23, 8.03, 5.54], [1.15, 0.49, 9.7], [3.93, 0.53, 2.29]], "Sn": [[3.35, 9.48, 4.26], [5.6, 2.95, 6.25], [2.79, 8.98, 0.91], [1.52, 3.58, 10.84], [5.96, 7.38, 10.34], [9.85, 9.9, 4.1], [10.73, 0.75, 6.74], [10.25, 4.18, 2.18], [1.04, 1.43, 3.24], [5.34, 4.2, 0.11], [0.69, 3.83, 5.28], [8.32, 2.53, 4.38], [3.86, 5.77, 6.15], [1.73, 6.55, 2.87], [3.21, 6.11, 9.61], [6.44, 10.77, 4.5], [3.92, 3.66, 3.17], [10.58, 6.72, 0.1], [8.64, 3.43, 7.49], [7.28, 5.41, 2.39], [2.84, 2.91, 7.74], [9.09, 2.2, 10.74], [10.28, 10.0, 0.76], [7.96, 9.21, 6.98], [0.77, 5.87, 7.84]]}}, "density": {"method": "The volume that VASP's r²SCAN+rVV10 gave after the learned potential's quench.", "known_error": "It was 4% from the measured density (root mean square) in 45 oxide glasses and dense films.", "g_per_cm3": 5.47}, "thermal_conductivity": {"method": "Calculated by the harmonic theory of Allen and Feldman, in r²SCAN+rVV10 without spin, by our plane-wave PAW DFT code. That relaxed the cell's atoms again at its volume, to 0.003 eV/Å, and found its force constants by perturbation theory, at 500 eV and Γ. They were interpolated to 4×4×4 wavevectors, with the long-ranged forces of the Born charges. A mode's diffusivity sums its couplings to the others by the heat flux, and we gave that sum's delta function a Gaussian's standard deviation of 1.2 meV, which is four spacings of the lower half of the modes. The modes have Bose–Einstein statistics, and the structure is frozen at every temperature. Anharmonicity, the long free paths of sound waves, any electrons' heat and a film's interfaces are left out.", "known_error": "It usually reads low, and it failed its check on films. For about 55 bulk oxide glasses at room temperature, it gave a median 0.8 of the measured value, and 0.65 to 1.1 for eight in ten. About a quarter of those were measured as diffusivities, which we multiplied by our own heat capacities. For 19 oxide and nitride films the median was 0.8 too, but that range was 0.5 to 1.6, and it predicted the changes between one laboratory's films no better than assuming none. In–Zn and In–Ga–Zn oxides read 0.45 to 0.75, and no oxide of Hf or Zr could be checked. Other temperatures are nearly unchecked, and the cold values can be much lower still, as Si₃N₄'s was at 100 K.", "at_300_k_w_per_m_k": 0.646, "along_x_y_and_z_at_300_k_w_per_m_k": [0.644, 0.636, 0.659], "by_temperature_w_per_m_k": {"100 K": 0.357, "150 K": 0.473, "200 K": 0.552, "250 K": 0.607, "300 K": 0.646, "400 K": 0.695, "500 K": 0.723, "600 K": 0.74}}, "dielectric_response": {"method": "Perturbation theory in r²SCAN+rVV10 by our DFT code, on a shifted 2×2×2 mesh, with the ions' part from the harmonic modes at Γ. One soft mode can dominate that part in a cell.", "known_error": "These weren't themselves checked against measurements. In 356 oxide cells both constants were a median 2% above those of a method in VASP, whose static constant erred by about 25% against measured oxides. That one was 1.6 to 1.8 times too high for five of nine films with much La or Zr, and only 0.4 to 0.6 of the four highest measured constants, those of Nb₂O₅, SrTa₂O₆, LaLuO₃ and a bismuth borate.", "electronic_dielectric_constant": 3.67, "static_dielectric_constant": 12.0, "mean_born_charges_e": {"O": -1.93, "Si": 3.34, "Sn": 4.03}}, "run_times": ["r²SCAN+rVV10 relaxation, perturbation theory with a field and Allen–Feldman sums in our DFT code (99 atoms): 567 s on 16 vCPUs (AMD EPYC)."]}